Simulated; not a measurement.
{"formula": "Dy2Cr2C3", "space_group": "C2/m", "property": "magnetic ground state among collinear orders", "method": {"name": "r²SCAN", "program": "our DFT code", "known_error": "On metals of V to Ni other than oxides and halides in our tests, it told rightly whether a magnet has a net moment or is an antiferromagnet in 82 of 96, made strong magnets' net moments 14% too large on average, and gave moments to 13 of 22 that have no magnetic order. Its competing phases and elements may have used one too. Put on one zero, their energies agreed within 0.13 meV per atom in nine of ten, but about one magnetic run in fifty ended in another state."}, "notes": ["The moments are spins alone, and a site's is that within a sphere whose radius is about 0.4 of its atom's shortest bond.", "A label such as C1 counts that element's sites, in the structure's order.", "Dy is calculated as trivalent, with its 4f electrons held in the core, so their moment and levels are left out. Its PAW file is pslibrary's, regenerated with an added f projector that was set by agreement with VASP.", "r²SCAN can give a metal moments that are too large, or that the real one lacks, and can choose the wrong order."], "caution": "Some of these results are doubtful; see the notes after them.", "values": {"magnetic_order_without_4f_moments": "antiferromagnetic", "kind_of_order_is_decided_in_this_method": true, "net_moment_without_4f_moments_μB_per_formula_unit": 0.0, "site_moments_without_4f_moments_μB": {"Cr": [0.76, -0.76], "C1": [0.1, -0.1], "C2": [0.04, -0.04]}, "list_of_orders": [{"order": "spins opposed in all of the Cr–Cr pairs at 2.62 Å and all at 4.65 Å", "energy_meV_per_magnetic_atom": -5.6}, {"order": "the ground state's order (spins opposed in all of the Cr–Cr pairs at 2.62 Å and none at 4.65 Å)", "energy_meV_per_magnetic_atom": -5.2}, {"order": "parallel spins", "energy_meV_per_magnetic_atom": 0}, {"order": "spins opposed in none of the Cr–Cr pairs at 2.62 Å and all at 4.65 Å (0.6 μB on Cr)", "energy_meV_per_magnetic_atom": 10.3}]}, "structure": {"cell": {"a": 10.382, "b": 3.387, "c": 5.54, "beta": 105.72}, "sites": [["Dy", "4i", 0.3944, 0, 0.6828], ["Cr", "4i", 0.1563, 0, 0.8901], ["C", "2a", 0, 0, 0], ["C", "4i", 0.2869, 0, 0.2287]], "relaxed_in": "r²SCAN", "starting_structure": "a calculated one from the Materials Project"}, "measured": ["The measured magnetic order of its Dy atoms is antiferromagnetic, collinear, by neutron diffraction, on a powder, at low temperature (quoted by Reehuis et al., Journal of Magnetism and Magnetic Materials, 2002). The calculation holds the 4f electrons of Dy in the core, and so leaves out their moments.", "A real order can be non-collinear, or repeat over a longer distance than any of the few arrangements that are calculated."], "ground_state": {"method": "r²SCAN", "program": "our DFT code", "energy_above_hull_meV_per_atom": 0}, "notes_on_the_results": {"notes": ["By their coarse meshes of k-points, the list's energies can be several meV off.", "Spins are opposed in all of the Cr–Cr pairs at 2.62 Å and in none at 3.39 Å. The spins form alternating (101) layers, 2.1 Å apart.", "This is the lowest state found from 19 collinear starts. The list's distances and energies, per Cr, are from rougher runs with fewer k-points, on the structure relaxed from parallel spins. With the two compared states relaxed and with the full k-points, this state lies 7.9 meV per Cr below parallel spins. The order that is lowest in the list ends 0.6 meV per Cr above this one. The list leaves out further states, from +14.8 up."]}}